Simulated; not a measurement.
{"formula": "La2Ni3Zn5", "space_group": "P-4m2", "property": "orbital make-up of the electronic states", "method": {"name": "r²SCAN, with Löwdin's projections of the states", "program": "our DFT code", "known_error": "In our tests on 61 crystals, our DFT code and VASP agreed within 0.05 eV on a centre and 1 point on a share nine times in ten, but another choice of orbitals often changes a share by 10 to 60% of itself, and typically moves a centre by 0.1 eV, or by 0.3 for an early metal's d and 0.7 for a metal's p."}, "notes": ["Our DFT code projects the states on free atoms' orbitals, made orthogonal by Löwdin's method, and our own script averages over energy, so counts and shares are approximate.", "A shell's centre is the mean energy of the middle 80% of its filled states, over all its element's atoms, and its marks are the means around their 10% and 90% points. Its count includes its share of the bonds, so a formally empty shell has one too.", "In our tests against measurement (in arXiv:1505.05245 and arXiv:2007.11150), r²SCAN put the d states of Zn and Cd 1.6 to 3.2 eV too high.", "Energies are from the Fermi level, and states are counted down to −12 eV, or −17 for La 5d and Zn 3d. A shell may have gaps between its marks, so its centre is a mean and needn't be a level. Weight in a distant band can pull a mark far out, and the centre too.", "Densities of states are of both spins, and are converged to about 5%, except beside narrow peaks and in dips. Those at the Fermi level are averaged over about 0.1 eV, so beside a steep edge they take in its tail.", "The rest of the states lies in shells that aren't named, such as most elements' outer s, or in no orbital, as between the atoms. Most metals' empty p shells aren't projected on, so their neighbours' counts and shares take in part of that weight.", "The d shell of La is wide enough to take in part of the neighbours' states, so its weight in the filled states and at the Fermi level can be too high.", "The f shell of La is empty in the free atom, so its count is mixed in from other states, and its weight in the filled states and at the Fermi level depends much on the projection."], "structure": {"cell": {"a": 3.993, "c": 11.036}, "sites": [["La", "2g", 0, 0.5, 0.2245], ["Ni", "1a", 0, 0, 0], ["Ni", "2g", 0, 0.5, 0.8713], ["Zn", "1b", 0.5, 0.5, 0], ["Zn", "1c", 0.5, 0.5, 0.5], ["Zn", "1d", 0, 0, 0.5], ["Zn", "2g", 0, 0.5, 0.6467]], "relaxed_in": "r²SCAN", "starting_structure": "a calculated one from the Alexandria database"}, "values": {"filled_shells": {"La 5d": {"electrons_per_atom": 2.7, "centre_eV": -2.34, "lower_mark_eV": -5.7, "upper_mark_eV": -0.4}, "La 4f": {"electrons_per_atom": 0.2, "centre_eV": -1.54, "lower_mark_eV": -4.0, "upper_mark_eV": -0.2}, "Ni 3d": {"electrons_per_atom": 8.9, "centre_eV": -1.73, "lower_mark_eV": -2.7, "upper_mark_eV": -0.6}, "Zn 3d": {"electrons_per_atom": 10.0, "centre_eV": -7.4, "lower_mark_eV": -7.9, "upper_mark_eV": -6.9}}, "states_at_the_fermi_level_per_eV_per_atom": 0.51, "mean_states_per_eV_per_atom_in_ranges_from_the_fermi_level": {"−1.5 to 0 eV": 0.97, "−0.3 to 0 eV": 0.61, "0 to 0.3 eV": 0.59, "0 to 1.5 eV": 0.58}, "shares_at_the_fermi_level_percent": {"Ni 3d": 31, "La 5d": 26, "La 4f": 4, "Zn 3d": 1, "the rest": 39}, "states_at_the_fermi_level_per_eV_per_atom_of_its_element": {"La 5d": 0.65, "La 4f": 0.093, "Ni 3d": 0.53, "Zn 3d": 0.008}}, "ground_state": {"method": "r²SCAN", "program": "our DFT code", "energy_above_hull_meV_per_atom": 99, "magnetic_order": "none"}, "notes_on_the_results": {"notes": ["Within 1.5 eV of the Fermi level the density of states, per eV and atom and averaged over about 0.1 eV, is highest (1.75) at −0.95 eV. It stays above half of that from −1.18 to −0.68 eV. Within 1.5 eV of the Fermi level it is lowest (0.50) at the upper end of that range."]}, "run_times": {"this_property": ["Our DFT code, r²SCAN single point with density of states (10 atoms, 324 k-points, 1,734-point k-mesh for the density of states): 37 s on 16 vCPUs (AMD EPYC)."]}}